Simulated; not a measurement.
{"formula": "NaSr3RuO6", "space_group": "R-3c", "property": "electric field gradients and quadrupole couplings", "method": {"name": "r²SCAN", "program": "dft", "known_error": "In our tests on 74 crystals, none a known magnet or with a U, 83 quadrupole couplings lay typically 10% from the measured ones, but small ones can be far off, and in four salts with nearly degenerate d orbitals Fe's Mössbauer splittings were mostly 1.6 to 3 times too large."}, "notes": ["The gradients are for atoms at rest. Vzz is the tensor's principal value of largest size. A coupling is the size of eQVzz/h, for the isotope's tabulated quadrupole moment Q (Stone, IAEA, INDC(NDS)-0833, 2021).", "The gradients are those of the magnetic state, whose order, uneven filling of the orbitals or slight distortion can give a site a gradient or an asymmetry that the structure's symmetry forbids. Where it makes a site's atoms differ, the largest is given. An NQR line leaves out the hyperfine field of that order, which would split it.", "The remaining notes are on the crystal's structure and ground state.", "r²SCAN can choose the wrong magnetic order, or give one to a crystal that really has none."], "caution": "The crystal's structure or ground state is in some doubt; see the notes after the results.", "values": {"sites": {"Na": {"Vzz_1e21_V_per_m2": -1.63, "asymmetry": 0.0, "Vzz_axis": "along c", "isotope": "23Na", "quadrupole_coupling_size_MHz": 4.1, "highest_NQR_line_MHz": 2.05}, "Sr": {"Vzz_1e21_V_per_m2": -6.3, "asymmetry": 0.29, "isotope": "87Sr", "quadrupole_coupling_size_MHz": 46.5, "highest_NQR_line_MHz": 7.69}, "Ru": {"Vzz_1e21_V_per_m2": -0.061, "asymmetry": 0.0, "isotope": "101Ru", "quadrupole_coupling_size_MHz": 0.674, "highest_NQR_line_MHz": 0.202}, "O": {"Vzz_1e21_V_per_m2": 6.27, "asymmetry": 0.13, "isotope": "17O", "quadrupole_coupling_size_MHz": 3.88, "highest_NQR_line_MHz": 1.16}}}, "structure": {"cell": {"a": 9.632, "c": 11.511}, "sites": [["Na", "6a", 0, 0, 0.25], ["Sr", "18e", 0.3581, 0, 0.25], ["Ru", "6b", 0, 0, 0], ["O", "36f", 0.0229, 0.1774, 0.4005]], "relaxed_in": "r²SCAN", "starting_structure": "a measured one from the Crystallography Open Database"}, "ground_state": {"method": "r²SCAN", "program": "dft", "energy_above_hull_meV_per_atom": 0, "magnetic_order": "antiferromagnetic"}, "notes_on_the_results": {"notes": ["The remaining notes are on the crystal's structure and ground state.", "Without a U, the gap in r²SCAN of a compound with moments on an open d shell can be several times too narrow.", "The ground state leaves out spin–orbit coupling, which is strong on Ru, and can change or remove the moments, and with them the order and any gap."]}, "run_times": {"this_property": ["r²SCAN single point with electric field gradients (22 atoms, 128 k-points, spin-polarised): 21 s on 16 vCPUs (AMD EPYC)."]}}